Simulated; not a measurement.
{"material": "amorphous Hf₀.₅Si₀.₅O₁.₂₂N₀.₅₂ on Si", "family": "amorphous insulators on silicon, germanium and other cubic channels", "design": {"channel": "Si", "host": "Si", "guest": "Hf", "share": 0.5, "nitrogen": 0.3}, "what": "one periodic stack of amorphous Hf₀.₅Si₀.₅O₁.₂₂N₀.₅₂ and Si(001), with two interfaces", "formula": "Hf23N28O66Si111", "method": "A stack is periodic, with two abrupt interfaces on Si(001), and has no native oxide, interlayer, hydrogen or fixed charge. The insulator has just enough extra anions to take the electrons of the faces' cut bonds. The insulator was melted and quenched between the faces by the learned potential PET-MAD, with every mass set to 25 u, under restraints that keep the channel whole, its back bonds free of anions, the anions apart and the film unpolarised. Then r²SCAN relaxed it for up to about eight steps at one k-point, with the channel's inner planes held, and lined up the two sides by the potentials at their atoms. The insulator's edges are medians over 6 cells of the glass alone, which PET-MAD quenched and r²SCAN relaxed. They are from PBE0 with 1/ε∞ of exact exchange, in one snapshot of PET-MAD's zero-point and 300 K vibrations. The channel's edges are HSE06's at r²SCAN's lattice, with the valence edge raised as spin–orbit coupling raises r²SCAN's. The code is our DFT code, but for the channel's lattice and spin–orbit shift and the glass's ε∞, which are VASP's.", "check_against_measurements": {"summary": "This method failed its check, against internal photoemission from one group on 12 channels and photoemission from seven groups on silicon. Between channels, a change in the insulator's conduction edge over the channel's valence edge was 0.68 eV off (root mean square), where 0.5 was allowed and predicting no change gives 0.70. A change of insulator was 0.69 eV off for electrons, against 0.64, and 0.87 for holes, against 0.92. Without silica, both were about twice as far off as predicting no change. Against internal photoemission, the conduction edges of insulators other than silica lay 0.5 eV too low on silicon, on average, and 0.5 eV too high on germanium. Barriers for holes were 0.7 eV too high on average, and Al₂O₃'s and HfO₂'s on silicon 0.9 to 2.3 eV too high. Nine of the alloy channels weren't compared, SiGe among them. The channel's gap, which the barrier for electrons subtracts, is unchecked, as are the density, the permittivity and the bonds.", "properties": {}}, "caveats": ["The potential feels no long-range field, and it sets where the ions near the interface end up, and so the interface's dipole. Melting eight pairs again in r²SCAN moved their mean barriers by up to 0.7 eV, and the standard errors leave that out.", "A stack has a gap if r²SCAN gives it over 0.3 eV at its one k-point. The others are averaged in, and the mean is unsound if they are the majority.", "By our own rule, a cell is partly crystallised if its cations' strongest Bragg peak is over half a perfect crystal's. Glassy ones have 0.15 to 0.4 of it, and some lie between.", "The hybrid's gaps of these glasses can miss those of real films by about 2 eV either way. Silica's is 9.9 eV against a measured 8.9 (Afanas'ev and Stesmans, 2000)."], "against_photoemission": "This very pair wasn't compared. In the check's Si₀.₅₇Hf₀.₄₃O₁.₂₆N₀.₄₉ on Si, the insulator's conduction edge over the channel's valence edge is 0.38 eV above one group's measured value, and the barrier for holes is 0.60 eV above one group's measured value. Nitrogen moves the valence edge, and this design may miss by another amount.", "this_stack": {"electron_barrier_ev": 1.576, "hole_barrier_ev": 2.795, "r2scan_gap_at_one_k_point_ev": 0.697}, "mean_of_all_stacks": {"electron_barrier_ev": 1.507, "hole_barrier_ev": 2.865, "percent_with_a_gap": 80.0}, "partly_crystallised": false, "strongest_bragg_peak_of_the_cations": 0.18, "mean_atom_of_the_channel_faces": {"bonds_to_insulator_anions": 1.875, "bonds_to_insulator_cations": 0.0, "bonds_along_the_face": 0.0, "share_with_under_four_bonds": 0.125}, "largest_force_left_ev_angstrom": 0.116, "quench_ps": 13.8, "structure_from_learned_potential": {"lattice_angstrom": [[10.88, 0.0, 0.0], [0.0, 10.88, 0.0], [0.0, 0.0, 32.678]], "sites_fractional": [["Si", 0.0635, 0.0411, 0.4122], ["Si", 0.2529, 0.2407, 0.409], ["Si", 0.9379, 0.4823, 0.4087], ["Si", 0.2864, 0.7719, 0.4222], ["Si", 0.4864, 0.9736, 0.4109], ["Si", 0.7633, 0.2817, 0.4217], ["Si", 0.4657, 0.4374, 0.4205], ["Si", 0.764, 0.7545, 0.419], ["Si", 0.11, 0.3745, 0.3773], ["Si", 0.3799, 0.1181, 0.3691], ["Si", 0.1347, 0.8668, 0.3783], ["Si", 0.3804, 0.6149, 0.3814], ["Si", 0.6172, 0.3614, 0.3743], ["Si", 0.8838, 0.1342, 0.3817], ["Si", 0.6269, 0.8596, 0.3735], ["Si", 0.8684, 0.6383, 0.3697], ["Si", 0.9966, 0.249, 0.3331], ["Si", 0.2468, 0.9949, 0.3321], ["Si", 0.006, 0.7554, 0.3328], ["Si", 0.245, 0.5028, 0.3368], ["Si", 0.5002, 0.2463, 0.3299], ["Si", 0.7526, 0.0016, 0.337], ["Si", 0.4973, 0.7388, 0.3337], ["Si", 0.7433, 0.4954, 0.3333], ["Si", 0.125, 0.125, 0.2913], ["Si", 0.375, 0.375, 0.2913], ["Si", 0.125, 0.625, 0.2913], ["Si", 0.375, 0.875, 0.2913], ["Si", 0.625, 0.125, 0.2913], ["Si", 0.875, 0.375, 0.2913], ["Si", 0.625, 0.625, 0.2913], ["Si", 0.875, 0.875, 0.2913], ["Si", 0.0, 0.0, 0.2497], ["Si", 0.25, 0.25, 0.2497], ["Si", 0.0, 0.5, 0.2497], ["Si", 0.25, 0.75, 0.2497], ["Si", 0.5, 0.0, 0.2497], ["Si", 0.75, 0.25, 0.2497], ["Si", 0.5, 0.5, 0.2497], ["Si", 0.75, 0.75, 0.2497], ["Si", 0.125, 0.375, 0.2081], ["Si", 0.375, 0.125, 0.2081], ["Si", 0.125, 0.875, 0.2081], ["Si", 0.375, 0.625, 0.2081], ["Si", 0.625, 0.375, 0.2081], ["Si", 0.875, 0.125, 0.2081], ["Si", 0.625, 0.875, 0.2081], ["Si", 0.875, 0.625, 0.2081], ["Si", 0.0, 0.25, 0.1665], ["Si", 0.25, 0.0, 0.1665], ["Si", 0.0, 0.75, 0.1665], ["Si", 0.25, 0.5, 0.1665], ["Si", 0.5, 0.25, 0.1665], ["Si", 0.75, 0.0, 0.1665], ["Si", 0.5, 0.75, 0.1665], ["Si", 0.75, 0.5, 0.1665], ["Si", 0.125, 0.125, 0.1248], ["Si", 0.375, 0.375, 0.1248], ["Si", 0.125, 0.625, 0.1248], ["Si", 0.375, 0.875, 0.1248], ["Si", 0.625, 0.125, 0.1248], ["Si", 0.875, 0.375, 0.1248], ["Si", 0.625, 0.625, 0.1248], ["Si", 0.875, 0.875, 0.1248], ["Si", 0.9955, 0.0015, 0.0808], ["Si", 0.2518, 0.2516, 0.0828], ["Si", 0.0007, 0.4962, 0.0849], ["Si", 0.2465, 0.7575, 0.0813], ["Si", 0.5024, 0.9963, 0.0823], ["Si", 0.7449, 0.2548, 0.0831], ["Si", 0.4968, 0.4987, 0.0821], ["Si", 0.7521, 0.7518, 0.0829], ["Si", 0.1241, 0.3779, 0.0418], ["Si", 0.3793, 0.1257, 0.0415], ["Si", 0.1181, 0.8768, 0.0358], ["Si", 0.3762, 0.6319, 0.0416], ["Si", 0.6154, 0.3673, 0.0388], ["Si", 0.8657, 0.133, 0.041], ["Si", 0.6384, 0.8825, 0.0394], ["Si", 0.8721, 0.6136, 0.0441], ["Si", 0.0017, 0.2472, 0.0007], ["Si", 0.2201, 0.0453, 1.0], ["Si", 0.0084, 0.7127, 0.0005], ["Si", 0.2306, 0.5245, 0.0026], ["Si", 0.5226, 0.2172, 0.9945], ["Si", 0.7401, 0.0288, 0.993], ["Si", 0.5281, 0.7355, 0.0027], ["Si", 0.7224, 0.5146, 0.0016], ["N", 0.5598, 0.4418, 0.8314], ["N", 0.9515, 0.8627, 0.8047], ["Hf", 0.6652, 0.0254, 0.6084], ["Si", 0.0354, 0.5131, 0.8656], ["Hf", 0.014, 0.0167, 0.7683], ["N", 0.9227, 0.7404, 0.9589], ["O", 0.0977, 0.3991, 0.7437], ["O", 0.5376, 0.176, 0.6152], ["N", 0.3048, 0.119, 0.8791], ["O", 0.2152, 0.0382, 0.6545], ["O", 0.6715, 0.8688, 0.5791], ["N", 0.6312, 0.414, 0.5845], ["Si", 0.1972, 0.1839, 0.6495], ["O", 0.6904, 0.6461, 0.4446], ["N", 0.6161, 0.9412, 0.7452], ["O", 0.8247, 0.7303, 0.6888], ["N", 0.1819, 0.1185, 0.435], ["O", 0.4093, 0.7593, 0.8876], ["O", 0.7831, 0.0256, 0.8473], ["O", 0.1972, 0.7967, 0.819], ["O", 0.1702, 0.2365, 0.6946], ["O", 0.4382, 0.252, 0.955], ["O", 0.7859, 0.3514, 0.785], ["O", 0.7527, 0.9754, 0.5039], ["O", 0.059, 0.6457, 0.7752], ["Si", 0.2589, 0.9325, 0.5819], ["Hf", 0.94, 0.4907, 0.7708], ["O", 0.1719, 0.1053, 0.5195], ["O", 0.949, 0.5459, 0.712], ["O", 0.7612, 0.6341, 0.5867], ["Si", 0.6525, 0.2674, 0.5951], ["O", 0.996, 0.948, 0.5028], ["Si", 0.5296, 0.8051, 0.9131], ["N", 0.7005, 0.5107, 0.5174], ["O", 0.0479, 0.6645, 0.8544], ["O", 0.9837, 0.1871, 0.7485], ["O", 0.3742, 0.3956, 0.889], ["O", 0.0947, 0.2339, 0.6178], ["Hf", 0.2993, 0.0245, 0.4847], ["O", 0.7853, 0.5956, 0.7764], ["O", 0.3452, 0.596, 0.7569], ["Si", 0.6931, 0.2613, 0.7551], ["Hf", 0.8152, 0.6658, 0.9155], ["N", 0.8673, 0.8183, 0.8831], ["Hf", 0.4529, 0.1056, 0.9166], ["O", 0.9413, 0.3096, 0.959], ["O", 0.9329, 0.0799, 0.6653], ["O", 0.7634, 0.4719, 0.954], ["Hf", 0.0695, 0.7402, 0.6044], ["O", 0.3188, 0.5655, 0.8366], ["Hf", 0.2205, 0.4869, 0.7853], ["N", 0.3706, 0.8983, 0.4384], ["O", 0.1626, 0.5134, 0.8963], ["Si", 0.0488, 0.2818, 0.7177], ["O", 0.9862, 0.5973, 0.6324], ["Si", 0.8555, 0.381, 0.9256], ["N", 0.7744, 0.215, 0.6258], ["Hf", 0.5144, 0.4406, 0.5303], ["N", 0.7036, 0.8205, 0.812], ["Si", 0.0514, 0.0403, 0.537], ["N", 0.8656, 0.837, 0.4441], ["Hf", 0.2805, 0.917, 0.776], ["N", 0.3445, 0.822, 0.7217], ["O", 0.9338, 0.3094, 0.6846], ["N", 0.8169, 0.4295, 0.4371], ["Si", 0.2531, 0.4057, 0.9178], ["O", 0.4793, 0.7996, 0.9609], ["O", 0.2897, 0.4669, 0.9608], ["N", 0.8293, 0.9941, 0.9513], ["O", 0.6388, 0.1784, 0.7935], ["O", 0.1038, 0.139, 0.991], ["Hf", 0.6733, 0.2964, 0.8432], ["O", 0.606, 0.3698, 0.7371], ["Si", 0.826, 0.8786, 0.8375], ["Hf", 0.8936, 0.8984, 0.6671], ["O", 0.786, 0.2775, 0.8963], ["O", 0.4217, 0.2902, 0.556], ["O", 0.0617, 0.0607, 0.9077], ["Si", 0.428, 0.7219, 0.7508], ["O", 0.4385, 0.8144, 0.7938], ["O", 0.6726, 0.1669, 0.5567], ["Hf", 0.9378, 0.2632, 0.5928], ["O", 0.5871, 0.0435, 0.4385], ["O", 0.1071, 0.9581, 0.5759], ["Si", 0.7863, 0.7742, 0.5735], ["N", 0.7387, 0.1693, 0.7151], ["Hf", 0.2204, 0.8689, 0.6781], ["O", 0.2965, 0.883, 0.5332], ["Hf", 0.6181, 0.5141, 0.7737], ["Si", 0.6939, 0.5113, 0.4665], ["Si", 0.9535, 0.6498, 0.6783], ["O", 0.6397, 0.7056, 0.9088], ["O", 0.8938, 0.8331, 0.605], ["N", 0.3282, 0.3485, 0.8062], ["O", 0.3535, 0.0522, 0.5839], ["Si", 0.8394, 0.1949, 0.6748], ["O", 0.8464, 0.9427, 0.7284], ["O", 0.3997, 0.5771, 0.5349], ["Hf", 0.2426, 0.7112, 0.8762], ["N", 0.2513, 0.8134, 0.6148], ["Hf", 0.9833, 0.8941, 0.9247], ["O", 0.7226, 0.2311, 0.4661], ["O", 0.1768, 0.2783, 0.9217], ["O", 0.1321, 0.9353, 0.7326], ["Hf", 0.7231, 0.0625, 0.9066], ["N", 0.0504, 0.7827, 0.6714], ["O", 0.5723, 0.1872, 0.8767], ["O", 0.274, 0.0513, 0.9516], ["Hf", 0.2939, 0.1667, 0.8201], ["O", 0.4071, 0.0494, 0.7931], ["N", 0.6233, 0.1168, 0.9697], ["Si", 0.1901, 0.1268, 0.9141], ["O", 0.3491, 0.341, 0.4309], ["N", 0.5463, 0.448, 0.4647], ["N", 0.0516, 0.4443, 0.8207], ["Hf", 0.5759, 0.9565, 0.8035], ["Hf", 0.6329, 0.1021, 0.4942], ["O", 0.1245, 0.6218, 0.9885], ["O", 0.1494, 0.8121, 0.9131], ["O", 0.1219, 0.664, 0.5519], ["Hf", 0.2712, 0.6971, 0.523], ["Si", 0.3979, 0.1949, 0.5927], ["N", 0.7045, 0.972, 0.6634], ["O", 0.4466, 0.1003, 0.5009], ["Si", 0.0529, 0.7472, 0.8113], ["O", 0.2342, 0.706, 0.4642], ["N", 0.1606, 0.0607, 0.8005], ["N", 0.9077, 0.4965, 0.8946], ["Si", 0.7544, 0.4978, 0.5652], ["O", 0.32, 0.2467, 0.6306], ["O", 0.6272, 0.6263, 0.9906], ["Si", 0.8625, 0.8807, 0.4925], ["O", 0.947, 0.1353, 0.5519], ["O", 0.8467, 0.7743, 0.5284], ["N", 0.5745, 0.6714, 0.7435], ["Si", 0.4037, 0.4385, 0.8419], ["Hf", 0.7324, 0.772, 0.7519], ["O", 0.8824, 0.4204, 0.5708], ["Si", 0.7102, 0.0131, 0.7141], ["N", 0.5665, 0.9529, 0.9001]]}, "structure_after_r2scan": {"lattice_angstrom": [[10.88, 0.0, 0.0], [0.0, 10.88, 0.0], [0.0, 0.0, 32.678]], "sites_fractional": [["Si", 0.0625, 0.0466, 0.4121], ["Si", 0.2505, 0.2465, 0.4093], ["Si", 0.9369, 0.4837, 0.4074], ["Si", 0.2849, 0.775, 0.422], ["Si", 0.4844, 0.9765, 0.4107], ["Si", 0.7633, 0.284, 0.4218], ["Si", 0.4632, 0.4408, 0.42], ["Si", 0.7598, 0.7562, 0.4178], ["Si", 0.1081, 0.376, 0.3763], ["Si", 0.3779, 0.1223, 0.3699], ["Si", 0.1318, 0.8689, 0.379], ["Si", 0.3787, 0.6173, 0.3817], ["Si", 0.615, 0.3624, 0.3746], ["Si", 0.8817, 0.1375, 0.381], ["Si", 0.6231, 0.8624, 0.3738], ["Si", 0.8671, 0.6417, 0.3694], ["Si", 0.9964, 0.2486, 0.3322], ["Si", 0.247, 0.9963, 0.3326], ["Si", 0.0062, 0.756, 0.3324], ["Si", 0.2458, 0.5037, 0.3363], ["Si", 0.5, 0.2459, 0.3299], ["Si", 0.7514, 0.0013, 0.3366], ["Si", 0.4972, 0.7393, 0.3336], ["Si", 0.7439, 0.4945, 0.3335], ["Si", 0.125, 0.125, 0.2913], ["Si", 0.375, 0.375, 0.2913], ["Si", 0.125, 0.625, 0.2913], ["Si", 0.375, 0.875, 0.2913], ["Si", 0.625, 0.125, 0.2913], ["Si", 0.875, 0.375, 0.2913], ["Si", 0.625, 0.625, 0.2913], ["Si", 0.875, 0.875, 0.2913], ["Si", 0.0, 0.0, 0.2497], ["Si", 0.25, 0.25, 0.2497], ["Si", 0.0, 0.5, 0.2497], ["Si", 0.25, 0.75, 0.2497], ["Si", 0.5, 0.0, 0.2497], ["Si", 0.75, 0.25, 0.2497], ["Si", 0.5, 0.5, 0.2497], ["Si", 0.75, 0.75, 0.2497], ["Si", 0.125, 0.375, 0.2081], ["Si", 0.375, 0.125, 0.2081], ["Si", 0.125, 0.875, 0.2081], ["Si", 0.375, 0.625, 0.2081], ["Si", 0.625, 0.375, 0.2081], ["Si", 0.875, 0.125, 0.2081], ["Si", 0.625, 0.875, 0.2081], ["Si", 0.875, 0.625, 0.2081], ["Si", 0.0, 0.25, 0.1665], ["Si", 0.25, 0.0, 0.1665], ["Si", 0.0, 0.75, 0.1665], ["Si", 0.25, 0.5, 0.1665], ["Si", 0.5, 0.25, 0.1665], ["Si", 0.75, 0.0, 0.1665], ["Si", 0.5, 0.75, 0.1665], ["Si", 0.75, 0.5, 0.1665], ["Si", 0.125, 0.125, 0.1248], ["Si", 0.375, 0.375, 0.1248], ["Si", 0.125, 0.625, 0.1248], ["Si", 0.375, 0.875, 0.1248], ["Si", 0.625, 0.125, 0.1248], ["Si", 0.875, 0.375, 0.1248], ["Si", 0.625, 0.625, 0.1248], ["Si", 0.875, 0.875, 0.1248], ["Si", 0.9968, 0.0024, 0.0813], ["Si", 0.252, 0.2514, 0.083], ["Si", 0.9999, 0.4975, 0.085], ["Si", 0.2461, 0.7581, 0.0816], ["Si", 0.5021, 0.9971, 0.0825], ["Si", 0.7447, 0.256, 0.0838], ["Si", 0.4968, 0.4999, 0.0826], ["Si", 0.751, 0.7528, 0.0833], ["Si", 0.1256, 0.38, 0.0425], ["Si", 0.381, 0.1277, 0.0415], ["Si", 0.1189, 0.8795, 0.0355], ["Si", 0.3769, 0.6335, 0.0421], ["Si", 0.6172, 0.3707, 0.0394], ["Si", 0.8683, 0.1362, 0.0425], ["Si", 0.639, 0.885, 0.0397], ["Si", 0.8737, 0.6184, 0.0445], ["Si", 0.0031, 0.2511, 0.0017], ["Si", 0.221, 0.0488, 0.0005], ["Si", 0.0098, 0.7156, 0.0006], ["Si", 0.2309, 0.5269, 0.0037], ["Si", 0.5252, 0.2212, 0.9956], ["Si", 0.7441, 0.0331, 0.9952], ["Si", 0.5283, 0.7379, 0.0038], ["Si", 0.7244, 0.5196, 0.0029], ["N", 0.5623, 0.4444, 0.8321], ["N", 0.9541, 0.8743, 0.8062], ["Hf", 0.6704, 0.0305, 0.6064], ["Si", 0.0379, 0.5205, 0.8664], ["Hf", 0.0139, 0.0263, 0.768], ["N", 0.9243, 0.7438, 0.9586], ["O", 0.0995, 0.4089, 0.7441], ["O", 0.5395, 0.1794, 0.6146], ["N", 0.3058, 0.1224, 0.8794], ["O", 0.2127, 0.0473, 0.6559], ["O", 0.6729, 0.8718, 0.5786], ["N", 0.633, 0.4185, 0.5838], ["Si", 0.197, 0.1924, 0.6487], ["O", 0.6845, 0.649, 0.4435], ["N", 0.6128, 0.9491, 0.7426], ["O", 0.8272, 0.7394, 0.69], ["N", 0.1811, 0.1224, 0.4351], ["O", 0.4115, 0.7714, 0.8874], ["O", 0.7938, 0.041, 0.8505], ["O", 0.198, 0.8067, 0.8193], ["O", 0.1709, 0.2521, 0.693], ["O", 0.4422, 0.256, 0.9557], ["O", 0.7849, 0.3605, 0.7842], ["O", 0.7551, 0.9775, 0.5046], ["O", 0.058, 0.6558, 0.7762], ["Si", 0.2604, 0.9349, 0.5808], ["Hf", 0.942, 0.5006, 0.7715], ["O", 0.1739, 0.1065, 0.5197], ["O", 0.9509, 0.5553, 0.7127], ["O", 0.7625, 0.638, 0.5861], ["Si", 0.6538, 0.2724, 0.5941], ["O", 0.9981, 0.9502, 0.5008], ["Si", 0.5311, 0.812, 0.9143], ["N", 0.7009, 0.515, 0.5163], ["O", 0.0496, 0.6724, 0.8552], ["O", 0.9874, 0.1973, 0.748], ["O", 0.3763, 0.4024, 0.89], ["O", 0.0931, 0.2385, 0.6167], ["Hf", 0.3016, 0.0278, 0.4839], ["O", 0.7872, 0.6071, 0.7783], ["O", 0.3479, 0.6047, 0.7584], ["Si", 0.6929, 0.2688, 0.7545], ["Hf", 0.8164, 0.6718, 0.9154], ["N", 0.8673, 0.8274, 0.8839], ["Hf", 0.4532, 0.1105, 0.9175], ["O", 0.9423, 0.3136, 0.9598], ["O", 0.935, 0.0882, 0.666], ["O", 0.7669, 0.4793, 0.9553], ["Hf", 0.0717, 0.7461, 0.604], ["O", 0.322, 0.5732, 0.8378], ["Hf", 0.2231, 0.4944, 0.7855], ["N", 0.3708, 0.8992, 0.4391], ["O", 0.1641, 0.5188, 0.8972], ["Si", 0.0497, 0.2936, 0.717], ["O", 0.9864, 0.6052, 0.6329], ["Si", 0.8571, 0.3883, 0.9269], ["N", 0.7777, 0.2199, 0.6246], ["Hf", 0.515, 0.4435, 0.5288], ["N", 0.7061, 0.8424, 0.8114], ["Si", 0.0523, 0.0402, 0.5357], ["N", 0.8625, 0.8358, 0.4438], ["Hf", 0.28, 0.9265, 0.776], ["N", 0.344, 0.8283, 0.7218], ["O", 0.9333, 0.3199, 0.6846], ["N", 0.8168, 0.4319, 0.4365], ["Si", 0.2545, 0.4113, 0.9186], ["O", 0.4779, 0.7995, 0.9617], ["O", 0.2913, 0.47, 0.962], ["N", 0.8347, 0.0002, 0.9536], ["O", 0.6432, 0.1803, 0.7926], ["O", 0.1045, 0.1425, 0.9914], ["Hf", 0.675, 0.2975, 0.8442], ["O", 0.6012, 0.3765, 0.7387], ["Si", 0.8281, 0.894, 0.8387], ["Hf", 0.8961, 0.9068, 0.6673], ["O", 0.7824, 0.2865, 0.8982], ["O", 0.4232, 0.2939, 0.5557], ["O", 0.0629, 0.0663, 0.9083], ["Si", 0.4299, 0.7306, 0.7511], ["O", 0.4392, 0.8272, 0.793], ["O", 0.675, 0.1716, 0.556], ["Hf", 0.9385, 0.2665, 0.5902], ["O", 0.5874, 0.0437, 0.4386], ["O", 0.1071, 0.9568, 0.5746], ["Si", 0.7886, 0.7782, 0.5732], ["N", 0.7388, 0.179, 0.7141], ["Hf", 0.2215, 0.8764, 0.6783], ["O", 0.2994, 0.8843, 0.533], ["Hf", 0.6219, 0.5205, 0.7751], ["Si", 0.6928, 0.5149, 0.4654], ["Si", 0.9554, 0.6585, 0.6786], ["O", 0.6409, 0.7122, 0.9094], ["O", 0.894, 0.8389, 0.6052], ["N", 0.3285, 0.3571, 0.8074], ["O", 0.3523, 0.0556, 0.5843], ["Si", 0.8411, 0.204, 0.674], ["O", 0.8445, 0.9521, 0.7281], ["O", 0.4013, 0.5808, 0.5338], ["Hf", 0.2457, 0.721, 0.8763], ["N", 0.2517, 0.8206, 0.6156], ["Hf", 0.9852, 0.8998, 0.9255], ["O", 0.7273, 0.2315, 0.4664], ["O", 0.179, 0.2833, 0.9222], ["O", 0.1315, 0.9417, 0.7333], ["Hf", 0.7269, 0.0687, 0.9096], ["N", 0.0519, 0.7901, 0.6716], ["O", 0.5705, 0.1905, 0.876], ["O", 0.2753, 0.0567, 0.9519], ["Hf", 0.2918, 0.1751, 0.8212], ["O", 0.4048, 0.0611, 0.7936], ["N", 0.6294, 0.1233, 0.9722], ["Si", 0.1915, 0.1321, 0.9144], ["O", 0.3457, 0.3462, 0.4316], ["N", 0.5466, 0.4495, 0.464], ["N", 0.0539, 0.4529, 0.8211], ["Hf", 0.5755, 0.9732, 0.8001], ["Hf", 0.6352, 0.1027, 0.4931], ["O", 0.1239, 0.6225, 0.9889], ["O", 0.1527, 0.8179, 0.9142], ["O", 0.1259, 0.6653, 0.5528], ["Hf", 0.2719, 0.6994, 0.5222], ["Si", 0.3994, 0.1982, 0.5922], ["N", 0.7072, 0.979, 0.6618], ["O", 0.4481, 0.1028, 0.5007], ["Si", 0.0535, 0.7571, 0.8124], ["O", 0.2314, 0.7093, 0.4641], ["N", 0.1606, 0.0681, 0.8003], ["N", 0.9104, 0.5023, 0.8955], ["Si", 0.755, 0.5023, 0.5638], ["O", 0.3214, 0.252, 0.6298], ["O", 0.6275, 0.6292, 0.9916], ["Si", 0.8633, 0.8821, 0.4915], ["O", 0.9468, 0.133, 0.5514], ["O", 0.8526, 0.7782, 0.5287], ["N", 0.5768, 0.6792, 0.7455], ["Si", 0.4054, 0.4458, 0.8429], ["Hf", 0.7344, 0.7815, 0.7523], ["O", 0.8834, 0.4245, 0.5692], ["Si", 0.7092, 0.0222, 0.7123], ["N", 0.5704, 0.9602, 0.9037]]}, "definitions": "The barrier for holes is the channel's valence edge less the insulator's, and that for electrons is the insulator's conduction edge less the channel's. By our own rule, the glass's valence edge passes over one filled level for every 20 anions, which in oxides usually puts it 0.2 to 0.7 eV under the highest, and with nitrogen can put it further. Its conduction edge passes over up to as many empty levels that are spread over fewer than ten atoms.", "run_times": ["r²SCAN and HSE06 on the channel's crystal in our DFT code (8 atoms): 26 s on 16 vCPUs (Intel Xeon).", "melt, quench and vibrations of the glass with PET-MAD, 6 runs (115 atoms): 854 to 1,051 s each on 4 vCPUs (Intel Xeon).", "r²SCAN relaxation of the glass in our DFT code, 6 runs (115 atoms): 236 to 653 s each on 16 vCPUs (AMD EPYC, Intel Xeon).", "levels of the glass in our DFT code, once with HSE06 and twice with dielectric-dependent PBE0, 6 runs (115 atoms): 371 to 862 s each on 16 vCPUs (AMD EPYC, Intel Xeon).", "melt and quench of the insulator on the channel with PET-MAD, 10 runs (228 atoms): 1,115 to 1,429 s each on 16 vCPUs (AMD EPYC).", "r²SCAN relaxation of the stack in our DFT code, 10 runs (228 atoms): 126 to 546 s each on 16 vCPUs (AMD EPYC, Intel Xeon)."]}